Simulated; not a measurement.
{"formula": "YBiO2Br2", "space_group": "P4mm", "property": "relaxed structure and formation energy", "method": {"name": "r²SCAN+rVV10", "program": "dft", "known_error": "On layered crystals in our tests, it missed measured formation enthalpies by 0.08 eV per atom and volumes by 1.9% on average. Its competing phases and elements may have used any of our builds. Put on one zero, their energies agreed within 0.13 meV per atom in nine of ten, but about one magnetic run in fifty ended in another state."}, "notes": ["A learned potential took the relaxation's first steps, and DFT finished it. No distortion of lower symmetry was looked for, except any that an order of spins or orbitals brings, so the crystal may be unstable against one.", "The values with spin–orbit coupling rest on a further run, with no atom moved. All the others leave it out. In our tests on four compounds of Pb, formation energies lay 0.12 eV per atom below measured enthalpies on average without the coupling, and 0.03 below with it.", "The hull is built from a list of measured and predicted phases of these elements, in the same method. Most of those were relaxed by a learned potential and then loosely by DFT, which in a few left the potential's cell as it was.", "In our tests the cohesive energies of 22 transition metals missed by 0.4 eV per atom on average, and a compound carries its elements' errors in proportion.", "Without spin–orbit coupling, which lowers free atoms of Tl, Pb, Bi and Po, the cohesive energy is too high.", "A label such as Br1 counts that element's sites, in the structure's order.", "Without spin–orbit coupling, a wide gap in r²SCAN+rVV10 of an oxide of Bi is typically within about 10% of the measured edge of absorption.", "With spin–orbit coupling a gap in r²SCAN+rVV10 is usually too narrow, so it needn't be nearer the real one than the gap without."], "structure": {"cell": {"a": 3.877, "c": 8.125}, "sites": [["Y", "1a", 0, 0, 0], ["Bi", "1b", 0.5, 0.5, 0.2921], ["O", "2c", 0.5, 0, 0.1398], ["Br", "1a", 0, 0, 0.4929], ["Br", "1b", 0.5, 0.5, 0.81]], "relaxed_in": "r²SCAN+rVV10", "before_relaxation": {"source": "a calculated one from the Open Quantum Materials Database", "space_group": "P4mm", "cell": {"a": 3.875, "c": 8.458}, "sites": [["Y", "1a", 0, 0, 0], ["Bi", "1b", 0.5, 0.5, 0.286], ["O", "2c", 0.5, 0, 0.1355], ["Br", "1a", 0, 0, 0.4801], ["Br", "1b", 0.5, 0.5, 0.8121]]}}, "values": {"formation_energy_eV_per_atom": -2.276, "energy_above_hull_meV_per_atom": 18, "cohesive_energy_eV_per_atom": 4.87, "band_gap_eV": 2.91, "gap_is_direct": false, "least_direct_gap_eV": 3.21, "density_g_per_cm3": 6.66, "volume_Å3_per_atom": 20.35, "magnetic_order": "none", "formation_energy_with_spin_orbit_eV_per_atom": -2.197, "band_gap_with_spin_orbit_eV": 2.48, "least_direct_gap_with_spin_orbit_eV": 2.75, "dimensions_of_bonding": 2, "is_polar": true, "nearest_neighbours_Å": {"Y–O": 2.25, "Bi–O": 2.3, "Y–Br": 3.15, "Bi–Br": 3.19}, "neighbours": {"Y": "4 O at 2.25 Å and 4 Br at 3.15 Å", "Bi": "4 O at 2.30 Å and 4 Br at 3.19 Å", "O": "2 Y at 2.25 Å and 2 Bi at 2.30 Å", "Br1": "4 Bi at 3.19 Å", "Br2": "4 Y at 3.15 Å"}, "shortest_distances_of_other_pairs_Å": {"Y–Bi": 3.63, "Y–Y": 3.88, "Bi–Bi": 3.88}, "lowest_mixture_of_other_formulas": [{"formula": "Y2BiO3Br3", "space_group": "P2_1/m", "share_of_atoms": 0.75, "formation_energy_eV_per_atom": -2.622, "structure_is_from": "our own calculations"}, {"formula": "BiOBr", "space_group": "P4/nmm", "share_of_atoms": 0.25, "formation_energy_eV_per_atom": -1.293, "structure_is_from": "the Materials Project"}], "energy_above_that_mixture_meV_per_atom": 13}, "notes_on_the_results": {"notes": ["Through its 4 O and 4 Br, Y shares faces with 4 Y, edges with 4 Bi, and corners with 4 Y. Through its 4 O and 4 Br, Bi shares faces with 4 Bi, edges with 4 Y, and corners with 4 Bi.", "The strongest bonds, judged by their lengths, form layers, and the shortest contact between those is Br–Br at 3.76 Å.", "The formation energy is relative to hcp Y (ferromagnetic in r²SCAN+rVV10, unlike the real metal; the moments lower that metal by about 40 meV per Y atom), rhombohedral Bi, O₂ molecules and solid Br₂.", "The crystal lies 18 meV per atom above another structure of this formula, one from our own calculations in space group P2_1/m. That structure has a formation energy of −2.294 eV per atom and 20.6 Å³ per atom, and is listed with 12 atoms in its primitive cell. On its own mesh of k-points, that structure's gap is 4.0 eV in r²SCAN+rVV10.", "No moments survive from a start with parallel spins.", "The band gap is indirect, from X to Z. The least direct gap lies at Z."]}, "run_times": {"relaxation_and_ground_state": ["The learned potential PET-MAD, first guess at the structure, which DFT may not use (6 atoms): 13 s on 4 vCPUs (AMD EPYC).", "r²SCAN+rVV10 single point, 2 runs (6 atoms): 7 s (75 k-points) and 11 s (72 k-points, spin-polarised) on 4 vCPUs (Intel Xeon).", "r²SCAN+rVV10 relaxation, 2 runs (6 atoms): 17 s (72 k-points, 7 steps) and 18 s (294 k-points, 2 steps) on 4 vCPUs (Intel Xeon).", "r²SCAN+rVV10 single point with band energies, 2 runs (6 atoms, 72 k-points): 9 s (bands at 20 k-points) and 18 s (bands at 71 k-points) on 4 vCPUs (Intel Xeon).", "r²SCAN+rVV10+SOC single point with band energies (6 atoms, 75 k-points, bands at 12 k-points): 16 s on 4 vCPUs (Intel Xeon).", "r²SCAN+rVV10+SOC single point with band energies (6 atoms, 75 k-points, with a search for the band edges over many further k-points): 4 s on 16 vCPUs (AMD EPYC).", "Together these used 8.3 vCPU-minutes."]}}